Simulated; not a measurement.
{"formula": "Pd5Te8Se2", "space_group": "Cm", "property": "Bader charges", "method": {"name": "r²SCAN+rVV10, with Bader's analysis of the density", "program": "our DFT code", "known_error": "In our tests on over 100 crystals, our DFT code's and VASP's mean charges of an element differed by 0.01 e in the median, and by about 0.3 e at most, in perchlorates, where our DFT code's match a calculation with all the electrons."}, "notes": ["Sites are numbered by element in the order of the structure's list, and are given only where an element's atoms differ by 0.05 e or more.", "A Bader charge is not an oxidation state: in a salt it's usually smaller, and in an alloy it also counts how the atoms share the space.", "Our own script averages the atoms' charges, and gives any maximum of the density on a bond between two like atoms of a non-metal or metalloid to those atoms.", "Electrons between the atoms, as in an electride, count as an atom's unless the density has a maximum there.", "The values leave out spin–orbit coupling."], "structure": {"cell": {"a": 34.579, "b": 3.996, "c": 5.109, "beta": 89.47}, "sites": [["Pd", "2a", 0, 0, 0], ["Pd", "2a", 0.1927, 0, 0.0252], ["Pd", "2a", 0.3973, 0, 0.0131], ["Pd", "2a", 0.597, 0, 0.006], ["Pd", "2a", 0.7945, 0, 0.0235], ["Te", "2a", 0.1292, 0, 0.7317], ["Te", "2a", 0.2595, 0, 0.2956], ["Te", "2a", 0.3297, 0, 0.7526], ["Te", "2a", 0.4653, 0, 0.2712], ["Te", "2a", 0.5327, 0, 0.7236], ["Te", "2a", 0.7275, 0, 0.7607], ["Te", "2a", 0.8622, 0, 0.2842], ["Te", "2a", 0.9323, 0, 0.7443], ["Se", "2a", 0.0645, 0, 0.249], ["Se", "2a", 0.66, 0, 0.2676]], "relaxed_in": "r²SCAN+rVV10", "starting_structure": "a calculated one from the Materials Project"}, "values": {"mean_charges_e": {"Pd": -0.09, "Te": 0.13, "Se": -0.31}, "charges_of_unlike_sites_e": {"Pd1": -0.1, "Pd2": -0.03, "Pd3": -0.18, "Pd4": 0.04, "Pd5": -0.17, "Te1": 0.26, "Te2": 0.08, "Te3": 0.09, "Te4": 0.09, "Te5": 0.2, "Te6": 0.17, "Te7": 0.08, "Te8": 0.1}, "mean_basin_volumes_Å3": {"Pd": 17.8, "Te": 27.0, "Se": 23.8}}, "ground_state": {"method": "r²SCAN+rVV10", "program": "our DFT code", "energy_above_hull_meV_per_atom": 5, "magnetic_order": "none"}, "run_times": {"this_property": ["Our DFT code, r²SCAN+rVV10 single point with Bader charges (15 atoms, 320 k-points): 68 s on 16 vCPUs (Intel Xeon)."]}}